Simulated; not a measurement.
{"formula": "AgPdIrO4", "space_group": "Imma", "property": "Mössbauer parameters", "of": {"nucleus": "193Ir"}, "method": {"name": "r²SCAN", "program": "dft", "known_error": "These runs use the DFT code's usual PAW data, as the ground state did."}, "notes": ["The hyperfine field rests on the calculated magnetic order, leaves out its orbital and dipolar parts, which can be as large, and isn't given as a value. It has hardly been tested at this nucleus, and may be several times off.", "Spin–orbit coupling is left out, which can move the gradients at and beside Ir. In our tests it moved some heavy elements' by next to nothing, and Bi's in Bi₂Se₃ by over half.", "The gradients are those of the magnetic state, whose order, uneven filling of the orbitals or slight distortion can give a site a gradient or an asymmetry that the structure's symmetry forbids.", "The gradient at Ir depends on how its open d shell is filled, which spin–orbit coupling, left out here, can change. In our tests on four salts of Fe with nearly degenerate d orbitals, the splittings were mostly 1.6 to 3 times too large.", "The remaining notes are on the crystal's structure and ground state.", "Without a U, r²SCAN can turn an insulating oxide or halide with moments into a metal.", "r²SCAN can give a metal moments that are too large, or that the real one lacks, and can choose the wrong order."], "structure": {"cell": {"a": 5.517, "b": 6.111, "c": 10.813}, "sites": [["Ag", "4e", 0, 0.25, 0.6735], ["Pd", "4c", 0.25, 0.25, 0.25], ["Ir", "4a", 0, 0, 0], ["O", "8h", 0, 0.0354, 0.182], ["O", "8i", 0.2192, 0.25, 0.9789]], "relaxed_in": "r²SCAN", "starting_structure": "a calculated one from the Alexandria database"}, "values": {"sites": {"Ir": {"isomer_shift_mm_per_s": -0.24, "quadrupole_splitting_mm_per_s": 4.54, "Vzz_1e21_V_per_m2": 26.7, "asymmetry": 0.8, "Vzz_axis": "at 72° to its shortest bond (to O)", "contact_hyperfine_field_T": null}}}, "ground_state": {"method": "r²SCAN", "program": "dft", "energy_above_hull_meV_per_atom": 121, "magnetic_order": "antiferromagnetic"}, "notes_on_the_results": {"notes": ["The parameters are for atoms at rest. Velocities are for the γ ray of 73 keV. The splitting has the sign of eQVzz, for the ground level's tabulated quadrupole moment Q of +751 mb (Stone, IAEA, INDC(NDS)-0833, 2021).", "At Ir the calculation gives a contact hyperfine field of size 17.6 T.", "By Löwdin's projections in the DFT code, Ir's d orbitals hold 6.87 electrons, and dxy + dx²−y² − (dxz + dyz)/2 − dz² is +0.32, with z along the axis of Vzz. These counts move charge from anions to cations, so they compare only between sites with like neighbours, and to about 0.03 electron. A positive imbalance makes Vzz more positive, but uneven p orbitals, which aren't counted, often outweigh it.", "The isomer shift is against Ir metal, from the density at the nucleus by a straight line that is fitted to the measured shifts of 7 sites. So few sites make the known error itself unsure, and five of them are complex ions, which we calculated in salts of our own choice."]}, "run_times": {"this_property": ["r²SCAN single point with electric field gradients (28 atoms, 280 k-points, spin-polarised): 2.0 min on 16 vCPUs (Intel Xeon).", "r²SCAN single point with electric field gradients on a coarser k-mesh as a check (28 atoms, 144 k-points, spin-polarised): 1.7 min on 16 vCPUs (Intel Xeon).", "r²SCAN single point (28 atoms, 288 k-points, spin-polarised): 3.3 min on 16 vCPUs (Intel Xeon).", "Together these used 1.9 vCPU-hours."]}}